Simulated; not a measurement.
{"formula": "CsTi3Bi5", "space_group": "P6/mmm", "property": "relaxed structure and ground state", "method": {"name": "B3LYP", "program": "dft", "in_general": "The crystal is relaxed with density functional theory in a plane-wave PAW code, using B3LYP, a hybrid functional that was fitted to molecules, with a fifth of exact exchange, with spin. DFT starts from a learned potential's guess (PET-MAD or PET-OMat) where that lies near the starting structure, and from the starting structure too where the guess goes far. A few collinear magnetic orders are tried wherever a moment survives, and the relaxation keeps the starting symmetry unless such an order lowers it. All this is at 0 K, for perfectly ordered crystals, without zero-point energy, spin–orbit coupling, a Hubbard U or long-range dispersion forces. Here r²SCAN relaxes each crystal first and searches its magnetic orders. B3LYP then relaxes it again on a coarser k-mesh, and its energy is corrected to the usual mesh by the change that r²SCAN shows between the two. In HSE06, where we tested it, that leaves an error of about 2 meV per atom in an insulator, and up to 20 in a metal. Where both functionals give a crystal no moments and a gap of over 0.15 eV, and r²SCAN shows that the coarser mesh displaces its structure, that is corrected in the same way."}, "notes": ["B3LYP began from r²SCAN's result, and ran on a coarser k-mesh. Its energy is corrected to the usual mesh by the change that r²SCAN shows between the two, which in a metal leaves it uncertain by 5 to 20 meV per atom."], "values": {"volume_Å3_per_atom": 34.02, "density_g_per_cm3": 7.17, "band_gap_eV": 0.0, "magnetic_order": "none"}, "structure": {"cell": {"a": 5.83, "c": 10.401}, "sites": [["Cs", "1a", 0, 0, 0], ["Ti", "3g", 0.5, 0, 0.5], ["Bi", "1b", 0, 0, 0.5], ["Bi", "4h", "1/3", "2/3", 0.2622]], "relaxed_in": "B3LYP", "starting_structure": "a calculated one from the Open Quantum Materials Database", "before_relaxation": {"space_group": "P6/mmm", "cell": {"a": 5.799, "c": 9.372}, "sites": [["Cs", "1a", 0, 0, 0], ["Ti", "3g", 0.5, 0, 0.5], ["Bi", "1b", 0, 0, 0.5], ["Bi", "4h", "1/3", "2/3", 0.2387]]}}, "notes_on_the_results": {"notes": ["Relaxed CsTi₃Bi₅: space group P6/mmm, 9 atoms in the primitive cell, 34.02 Å³ per atom, 7.17 g/cm³", "Neighbours: Cs has 12 Bi at 4.33 Å. Ti has 4 Ti at 2.92 Å and 6 Bi (2 at 2.92 and 4 at 2.99 Å). Bi1 has 6 Ti at 2.92 Å. Bi2 has 3 Ti at 2.99 Å, 3 Bi at 3.37 Å and 3 Cs at 4.33 Å [3 more Bi at 4.18 Å].", "Formation energy: −0.344 eV per atom, from bcc Cs (space group Im-3m), hcp Ti (space group P6_3/mmc) and rhombohedral Bi (space group R-3m).", "Magnetism: no moments. No lower state with moments came from a search in r²SCAN, or from a start with high spins in B3LYP.", "r²SCAN had relaxed the crystal to 31.60 Å³ per atom.", "Band gap (B3LYP): none, so it is a metal."]}, "run_times": {"this_calculation": ["The learned potential PET-MAD, first guess at the structure, which DFT may not use (9 atoms): 19 s on 4 vCPUs (AMD EPYC).", "r²SCAN single point, 10 runs: from 8 s (9 atoms, 144 k-points, light settings) to 24 s (18 atoms, 72 k-points, spin-polarised, light settings) on 4 vCPUs, summing to 2.5 min.", "r²SCAN single point, 2 runs (18 atoms, 72 k-points, spin-polarised, light settings): 15 to 20 s each on 16 vCPUs (AMD EPYC).", "r²SCAN relaxation (9 atoms, 196 k-points, 5 steps): 8 s on 16 vCPUs (AMD EPYC).", "B3LYP single point, 3 runs (9 atoms, 75 k-points): from 2.1 min to 9.0 min (spin-polarised) on 16 vCPUs (Intel Xeon), summing to 14 min.", "B3LYP relaxation, 2 runs (9 atoms, 75 k-points): 2.2 min (2 steps) and 6.3 min (6 steps) on 16 vCPUs (Intel Xeon).", "Together these used 6.4 vCPU-hours."]}}